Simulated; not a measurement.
{"formula": "RhPt2Cu", "space_group": "Cmmm", "property": "orbital make-up of the electronic states", "method": {"name": "r²SCAN, with Löwdin's projections of the states", "program": "our DFT code", "known_error": "In our tests on 61 crystals, our DFT code and VASP agreed within 0.05 eV on a centre and 1 point on a share nine times in ten, but another choice of orbitals often changes a share by 10 to 60% of itself, and typically moves a centre by 0.1 eV, or by 0.3 for an early metal's d and 0.7 for a metal's p."}, "notes": ["Our DFT code projects the states on free atoms' orbitals, made orthogonal by Löwdin's method, and our own script averages over energy, so counts and shares are approximate.", "A shell's centre is the mean energy of the middle 80% of its filled states, over all its element's atoms, and its marks are the means around their 10% and 90% points. Its count includes its share of the bonds, so a formally empty shell has one too.", "Energies are from the Fermi level, and states are counted down to −12 eV. A shell may have gaps between its marks, so its centre is a mean and needn't be a level. Weight in a distant band can pull a mark far out, and the centre too.", "Densities of states are of both spins, and are converged to about 5%, except beside narrow peaks and in dips. Those at the Fermi level are averaged over about 0.1 eV, so beside a steep edge they take in its tail.", "The rest of the states lies in shells that aren't named, such as most elements' outer s, or in no orbital, as between the atoms. Most metals' empty p shells aren't projected on, so their neighbours' counts and shares take in part of that weight.", "These states are calculated without spin–orbit coupling, which would split Pt 5d."], "values": {"filled_shells": {"Rh 4d": {"electrons_per_atom": 8.3, "centre_eV": -2.76, "lower_mark_eV": -5.7, "upper_mark_eV": -0.5}, "Pt 5d": {"electrons_per_atom": 8.9, "centre_eV": -3.49, "lower_mark_eV": -5.9, "upper_mark_eV": -0.7}, "Cu 3d": {"electrons_per_atom": 9.8, "centre_eV": -2.09, "lower_mark_eV": -3.9, "upper_mark_eV": -0.7}}, "states_at_the_fermi_level_per_eV_per_atom": 0.81, "mean_states_per_eV_per_atom_in_ranges_from_the_fermi_level": {"−1.5 to 0 eV": 1.55, "−0.3 to 0 eV": 1.02, "0 to 0.3 eV": 0.77, "0 to 1.5 eV": 0.55}, "shares_at_the_fermi_level_percent": {"Pt 5d": 43, "Rh 4d": 38, "Cu 3d": 10, "the rest": 9}, "states_at_the_fermi_level_per_eV_per_atom_of_its_element": {"Rh 4d": 1.23, "Pt 5d": 0.7, "Cu 3d": 0.32}}, "structure": {"cell": {"a": 5.411, "b": 7.669, "c": 2.706}, "sites": [["Rh", "2a", 0, 0, 0], ["Pt", "4f", 0.25, 0.25, 0.5], ["Cu", "2b", 0.5, 0, 0]], "relaxed_in": "r²SCAN", "starting_structure": "a calculated one from the Alexandria database"}, "ground_state": {"method": "r²SCAN", "program": "our DFT code", "energy_above_hull_meV_per_atom": 0, "magnetic_order": "none"}, "notes_on_the_results": {"notes": ["Within 1.5 eV of the Fermi level the density of states, per eV and atom and averaged over about 0.1 eV, is highest (2.11) at −0.55 eV. Within 1.5 eV of the Fermi level it is lowest (0.30) at the upper end of that range."]}, "run_times": {"this_property": ["Our DFT code, r²SCAN single point with density of states (4 atoms, 832 k-points, 5,400-point k-mesh for the density of states): 27 s on 4 vCPUs (AMD EPYC)."]}}